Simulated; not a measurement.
{"formula": "Sm2US5", "space_group": "Pnma", "property": "phonon spectrum", "method": {"name": "harmonic phonons by finite displacements in r²SCAN", "program": "Our DFT code for the forces and phonopy 4.13 for the interpolation, with our own scripts for the force constants and sums", "known_error": "In our tests of r²SCAN on magnetic insulators, mostly with a U, the highest optical frequency at Γ, without any longitudinal shift, was typically 1% from the measured one and at worst 35% (17 crystals), and the entropy, which lacks the spins' part, up to 22% too low (4)."}, "notes": ["The force constants are from frozen waves at 8 distinct wavevectors, on a superlattice that is at least 14 Å across.", "The sums over the modes are given whether or not the crystal survives to each temperature, and leave out anharmonicity, thermal expansion and the spins' part.", "The sums also lack the part of the 4f electrons that are held in the core.", "An instability between the calculated wavevectors could be missed, as could a weak one to a uniform strain.", "The Debye temperature is that of a Debye spectrum with the same mean frequency, and can lie far from the usual one, which rests on the sound waves.", "The dispersion's lines are in the reciprocal axes of the conventional cell, and run from Γ up to the wave that doubles the primitive cell. A point with * is interpolated, which is least sure for the lowest branches, and can make a real mode imaginary. Without the LO–TO splitting, its longitudinal modes may be too low at ζ = 0, and any interpolated point is less sure. Only the lowest and the highest modes are listed, and … stands for the rest.", "Wavevectors q are in the reciprocal axes of the conventional cell.", "The vibrations are calculated without spin–orbit coupling, which can shift them with such heavy atoms.", "Our tests of these vibrations against measurement had no crystal with a partly filled 4f shell in the core.", "The remaining notes are on the crystal's structure and ground state.", "Sm is calculated as trivalent, with its 4f electrons held in the core, so their moment and levels are left out. Its PAW file is pslibrary's, regenerated with an added f projector that was set by agreement with VASP.", "Sm's empty 4f level may really lie below the conduction band, and narrow the gap.", "A partly filled 5f shell has several states in r²SCAN, and a calculation can end in one that is up to 0.1 eV per atom above the lowest, with another gap and another ranking of the magnetic orders.", "The ground state's moments on uranium are the spins alone, without the orbital moments that spin–orbit coupling brings. The real moments on uranium, and their order, may be quite different, or they may vanish.", "r²SCAN puts the filled 5f levels of uranium too high and the empty ones too low, so the real gap may be much wider than r²SCAN's.", "The ground state's band edges weren't searched for again with spin–orbit coupling, so its gap with that may be too wide. The ground state's two gaps alone don't show whether spin–orbit coupling has inverted the bands.", "With spin–orbit coupling a gap in r²SCAN is usually too narrow, unless the bands are inverted, so it needn't be nearer the real one than the gap without.", "The ground state's values with spin–orbit coupling are our DFT code's without it, plus the changes that VASP finds in r²SCAN, since our DFT code can't add it with our PAW files that hold 4f electrons in the core.", "r²SCAN can choose the wrong magnetic order, or give one to a crystal that really has none."], "caution": "Some of these results are doubtful; see the notes after them.", "structure": {"cell": {"a": 11.834, "b": 8.061, "c": 7.486}, "sites": [["Sm", "8d", 0.1779, 0.0006, 0.0181], ["U", "4c", 0.4893, 0.25, 0.0749], ["S", "4c", 0.2153, 0.25, 0.2993], ["S", "4c", 0.3148, 0.25, 0.8272], ["S", "4c", 0.4995, 0.25, 0.4585], ["S", "8d", 0.0982, 0.0425, 0.6605]], "relaxed_in": "r²SCAN", "starting_structure": "a calculated one from the Materials Project"}, "values": {"has_imaginary_modes": false, "highest_frequency_cm-1": 336, "optical_frequencies_at_gamma_cm-1": [60, 60, 60, 61, 64, 66, 67, 67, 74, 76, 78, 80, 84, 85, 86, 86, 92, 93, 93, 97, 104, 104, 105, 108, 109, 117, 120, 123, 125, 126, 132, 140, 148, 153, 154, 157, 164, 167, 172, 175, 175, 175, 178, 179, 182, 184, 188, 189, 191, 193, 197, 197, 199, 200, 209, 210, 213, 213, 224, 228, 229, 229, 230, 233, 236, 240, 242, 242, 242, 244, 251, 257, 258, 260, 262, 269, 269, 271, 276, 278, 281, 285, 286, 297, 297, 305, 306, 310, 317, 318, 330, 331, 336], "frequencies_at_zone_boundary_cm-1": {"q = (1/2, 0, 0)": [35, 35, 35, 35, 56, 56, 65, 65, 69, 69, 72, 72, 78, 78, 79, 79, 88, 88, 89, 89, 91, 91, 93, 93, 100, 100, 110, 110, 124, 124, 125, 125, 126, 126, 149, 149, 149, 149, 164, 164, 171, 171, 176, 176, 178, 178, 186, 186, 187, 187, 193, 193, 193, 193, 197, 197, 211, 211, 216, 216, 223, 223, 226, 226, 233, 233, 235, 235, 237, 237, 244, 244, 252, 252, 259, 259, 268, 268, 270, 270, 276, 276, 277, 277, 283, 283, 304, 304, 305, 305, 309, 309, 325, 325, 334, 334], "q = (0, 1/2, 0)": [49, 49, 49, 49, 60, 60, 61, 61, 72, 72, 74, 74, 82, 82, 85, 85, 90, 90, 93, 93, 101, 101, 101, 101, 105, 105, 109, 109, 109, 109, 116, 116, 129, 129, 129, 129, 157, 157, 157, 157, 166, 166, 174, 174, 177, 177, 182, 182, 189, 189, 192, 192, 201, 201, 211, 211, 212, 212, 216, 216, 223, 223, 223, 223, 228, 228, 228, 228, 245, 245, 246, 246, 253, 253, 258, 258, 268, 268, 269, 269, 283, 283, 286, 286, 298, 298, 298, 298, 307, 307, 318, 318, 326, 326, 327, 327], "q = (1/2, 1/2, 0)": [50, 50, 50, 50, 58, 58, 58, 58, 78, 78, 78, 78, 81, 81, 81, 81, 91, 91, 91, 91, 100, 100, 100, 100, 105, 105, 105, 105, 116, 116, 116, 116, 127, 127, 127, 127, 157, 157, 157, 157, 172, 172, 172, 172, 178, 178, 178, 178, 191, 191, 191, 191, 206, 206, 206, 206, 216, 216, 216, 216, 222, 222, 222, 222, 226, 226, 226, 226, 244, 244, 244, 244, 256, 256, 256, 256, 270, 270, 270, 270, 285, 285, 285, 285, 295, 295, 295, 295, 315, 315, 315, 315, 326, 326, 326, 326], "q = (0, 0, 1/2)": [50, 50, 52, 52, 61, 61, 67, 67, 68, 68, 71, 71, 76, 76, 78, 78, 81, 81, 86, 86, 90, 90, 94, 94, 99, 99, 118, 118, 123, 123, 124, 124, 130, 130, 139, 139, 151, 151, 164, 164, 168, 168, 176, 176, 176, 176, 179, 179, 182, 182, 187, 187, 196, 196, 200, 200, 209, 209, 216, 216, 222, 222, 226, 226, 232, 232, 233, 233, 238, 238, 245, 245, 254, 254, 259, 259, 266, 266, 271, 271, 275, 275, 286, 286, 288, 288, 302, 302, 302, 302, 311, 311, 325, 325, 335, 335], "q = (0, 1/2, 1/2)": [54, 54, 60, 60, 63, 63, 66, 66, 74, 74, 76, 76, 78, 78, 82, 82, 87, 87, 90, 90, 94, 94, 96, 96, 106, 106, 113, 113, 121, 121, 122, 122, 124, 124, 125, 125, 155, 155, 160, 160, 174, 174, 174, 174, 177, 177, 179, 179, 191, 191, 191, 191, 198, 198, 201, 201, 205, 205, 212, 212, 213, 213, 229, 229, 233, 233, 234, 234, 239, 239, 243, 243, 254, 254, 258, 258, 272, 272, 274, 274, 280, 280, 288, 288, 294, 294, 298, 298, 313, 313, 318, 318, 322, 322, 327, 327], "q = (1/2, 0, 1/2)": [56, 56, 58, 58, 59, 59, 62, 62, 68, 68, 70, 70, 73, 73, 81, 81, 83, 83, 86, 86, 88, 88, 95, 95, 102, 102, 112, 112, 116, 116, 122, 122, 140, 140, 141, 141, 149, 149, 164, 164, 164, 164, 176, 176, 178, 178, 178, 178, 180, 180, 187, 187, 198, 198, 203, 203, 209, 209, 212, 212, 225, 225, 228, 228, 228, 228, 231, 231, 238, 238, 247, 247, 255, 255, 258, 258, 265, 265, 268, 268, 277, 277, 287, 287, 288, 288, 301, 301, 307, 307, 307, 307, 326, 326, 335, 335], "q = (1/2, 1/2, 1/2)": [60, 60, 60, 60, 65, 65, 65, 65, 74, 74, 74, 74, 79, 79, 79, 79, 81, 81, 81, 81, 99, 99, 99, 99, 113, 113, 113, 113, 119, 119, 119, 119, 126, 126, 126, 126, 158, 158, 158, 158, 172, 172, 172, 172, 178, 178, 178, 178, 191, 191, 191, 191, 201, 201, 201, 201, 208, 208, 208, 208, 220, 220, 220, 220, 235, 235, 235, 235, 241, 241, 241, 241, 255, 255, 255, 255, 274, 274, 274, 274, 283, 283, 283, 283, 298, 298, 298, 298, 314, 314, 314, 314, 325, 325, 325, 325]}, "dispersion_cm-1": {"(ζ, 0, 0)": {"ζ = 0": [0, 0, 0, 60, 60, 61, 61, 64, 66, 67, 67, 74, 76, 78, 80, 84, 85, "…", 317, 318, 330, 331, 336], "ζ = 1/4*": [18, 18, 29, 49, 51, 62, 65, 65, 69, 69, 70, 73, 76, 77, 82, 82, "…", 317, 320, 329, 332, 336], "ζ = 1/2": [35, 35, 35, 35, 56, 56, 65, 65, 69, 69, 72, 72, 78, 78, 79, 79, 88, 88, 89, 89, 91, 91, 93, 93, 100, 100, 110, 110, 124, 124, "…", 304, 304, 305, 305, 309, 309, 325, 325, 334, 334]}, "(0, ζ, 0)": {"ζ = 0": [0, 0, 0, 60, 60, 61, 61, 64, 66, 67, 67, 74, 76, 78, 80, 84, 85, "…", 317, 318, 330, 331, 336], "ζ = 1/4*": [26, 27, 49, 57, 60, 61, 63, 63, 68, 68, 73, 73, 76, 78, 79, "…", 314, 314, 328, 334, 336], "ζ = 1/2": [49, 49, 49, 49, 60, 60, 61, 61, 72, 72, 74, 74, 82, 82, 85, 85, 90, 90, 93, 93, 101, 101, 101, 101, 105, 105, 109, 109, 109, 109, "…", 298, 298, 307, 307, 318, 318, 326, 326, 327, 327]}, "(0, 0, ζ)": {"ζ = 0": [0, 0, 0, 60, 60, 61, 61, 64, 66, 67, 67, 74, 76, 78, 80, 84, 85, "…", 317, 318, 330, 331, 336], "ζ = 1/4*": [27, 29, 50, 59, 61, 61, 62, 62, 66, 66, 70, 72, 74, 77, 80, "…", 315, 319, 330, 332, 336], "ζ = 1/2": [50, 50, 52, 52, 61, 61, 67, 67, 68, 68, 71, 71, 76, 76, 78, 78, 81, 81, 86, 86, 90, 90, 94, 94, 99, 99, 118, 118, 123, 123, "…", 302, 302, 302, 302, 311, 311, 325, 325, 335, 335]}}, "density_of_states": {"bin_width_cm-1": 20, "percent_of_modes": [0, 1, 4, 10, 10, 6, 6, 4, 9, 7, 7, 9, 7, 6, 6, 6, 4]}, "mean_frequency_cm-1": 181, "mean_frequency_by_element_cm-1": {"Sm": 102, "U": 99, "S": 229}, "debye_temperature_of_the_mean_frequency_K": 348, "widest_gap_cm-1": 0, "zero_point_energy_meV_per_atom": 33.7, "vibrational_free_energy_meV_per_atom": {"50 K": 33, "100 K": 29, "200 K": 11, "298 K": -18, "600 K": -148, "1000 K": -381}, "vibrational_entropy_J_per_K_mol_atoms": {"50 K": 3.5, "100 K": 10.9, "200 K": 23.6, "298 K": 32.5, "600 K": 49.3, "1000 K": 61.9}, "isochoric_heat_capacity_J_per_K_mol_atoms": {"50 K": 6.8, "100 K": 14.8, "200 K": 21.3, "298 K": 23.2, "600 K": 24.5, "1000 K": 24.8}, "isochoric_specific_heat_at_298_K_J_per_g_K": 0.265, "mean_on_site_force_constant_N_per_m": {"Sm": 107, "U": 185, "S": 106}, "rms_displacement_along_one_axis_at_298_K_Å": {"Sm": 0.084, "U": 0.077, "S": 0.087}, "rms_displacement_along_one_axis_at_0_K_Å": {"Sm": 0.035, "U": 0.03, "S": 0.051}, "rms_displacement_by_axis_at_298_K_Å": {"Sm": {"a": 0.085, "b": 0.083, "c": 0.084}, "U": {"a": 0.084, "b": 0.069, "c": 0.077}, "S": {"a": 0.09, "b": 0.087, "c": 0.085}}}, "ground_state": {"method": "r²SCAN", "program": "our DFT code", "energy_above_hull_meV_per_atom": 0, "magnetic_order_without_4f_moments": "ferromagnetic", "kind_of_order_is_decided_in_this_method": false}, "notes_on_the_results": {"notes": ["With so small a gap the electrons are smeared by 0.15 eV, as a metal's are, which can put some of them across it.", "The band gap in r²SCAN is too small for Born charges, so the LO–TO splitting is left out near Γ, and the top of each band of modes may be too low. So may the highest frequency, and any gap between the bands may be too wide or not be real.", "The zone's boundary is listed only where a wave doubles the cell. The softest mode there has 47% of its kinetic energy on Sm, 33% on U and 20% on S, and moves the atoms mostly along b.", "The spectrum has no gap wider than 6 cm⁻¹.", "The forces are those of its calculated ferromagnetic order at 0 K.", "The remaining notes are on the crystal's structure and ground state.", "The magnetic order is undecided, since the lowest states are too close to rank with confidence.", "The gap depends on the order: in r²SCAN and on the same k-points, another state, with opposed spins and no net moment, has a gap that is 0.10 eV wider."]}, "run_times": {"this_property": ["Our DFT code, r²SCAN single point, 120 runs (spin-polarised): from 4.2 min (32 atoms, 64 k-points) to 73 min (64 atoms, 32 k-points) on 16 vCPUs, summing to 77 h.", "phonopy, phonon spectrum and thermal properties from given force constants (32 atoms): 2 s on 4 vCPUs (AMD EPYC).", "phonopy, phonon density of states from given force constants (32 atoms): 1 s on 4 vCPUs (AMD EPYC).", "phonopy, phonon dispersion from given force constants (32 atoms): 2 s on 4 vCPUs (AMD EPYC).", "Together these used 1226 vCPU-hours."]}}